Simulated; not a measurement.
{"formula": "Ca2TiSnSi2O10", "space_group": "P-1", "property": "point defect", "of": {"defect": "O vacancy", "site": ["O", "2i", 0.2682, 0.3871, 0.5994]}, "method": {"name": "HSE06 supercell at one k-point, with the atoms held where r²SCAN left them after a search in PBEsol, and corrected for its size", "program": "VASP 6.6.1, with our DFT code for the band gap and the permittivities, and pydefect 0.10.1 for the correction", "known_error": "Seven anion vacancies' levels were 0.5 eV from measured ones on average."}, "notes": ["Charges from +2 to 0 were calculated, in a supercell of 80 atoms whose images lie 10.1 Å apart. There, at one mean-value k-point, away from Γ, VASP relaxed eight defect structures with PBEsol, and then, with r²SCAN, the best at each charge that the defect held. A relaxation stops, often at its first step in the second functional, once it is predicted to gain under 4 meV more in the first or 8 meV in the second, and that gain is counted. One that runs out of steps may have up to 50 meV left. The size correction (after Kumagai and Oba) uses a static permittivity of 11 to 21 by axis. Of three sites it is on the one that is lowest at a charge of +2, by 0.76 and 2.02 eV in PBEsol. Its other charges were started only there, and on another site its levels may differ. Of the five sites that O has, only three were calculated.", "VASP then ran HSE06 on three of the defect's structures and on the perfect cell, with the atoms held. Those are the states that were stable in r²SCAN or might become so, and the hybrid hasn't tested any other charge. The valence-band top is the perfect cell's highest level, moved by r²SCAN's step from its k-point to the true top, and the gap of 5.0 eV is HSE06's by our DFT code. These values leave out spin–orbit coupling, which hardly changes the ground state's gap.", "Only the nearest neighbours are listed, so longer bonds may be left out.", "In such a compound of Ti, HSE06's gap may be too wide as well as too narrow, and the levels' depths err with it.", "The remaining notes are on the crystal's structure and ground state.", "In a wide-gap oxide of Ti, V, Nb, Ta, Mo or W, the gap in r²SCAN is typically 0 to 15% below the measured edge of absorption, by our tests."], "caution": "Some of these results are doubtful; see the notes after them.", "values": {"host_band_gap_eV": 5.05, "stable_charges": [2, 0], "further_charges_may_be_stable": true, "transition_levels": [{"charges": "+2/0", "above_valence_band_eV": 3.69, "below_conduction_band_eV": 1.36}]}, "structure": {"cell": {"a": 5.462, "b": 5.534, "c": 7.132, "alpha": 104.47, "beta": 103.35, "gamma": 106.02}, "sites": [["Ca", "2i", 0.3334, 0.6666, 0.2245], ["Ti", "1a", 0, 0, 0], ["Sn", "1b", 0, 0, 0.5], ["Si", "2i", 0.3211, 0.6837, 0.7513], ["O", "2i", 0.0799, 0.9243, 0.2405], ["O", "2i", 0.1001, 0.6843, 0.8735], ["O", "2i", 0.2682, 0.3871, 0.5994], ["O", "2i", 0.3222, 0.8879, 0.6206], ["O", "2i", 0.386, 0.2418, 0.0783]], "relaxed_in": "r²SCAN", "starting_structure": "a calculated one from the Materials Project"}, "ground_state": {"method": "r²SCAN", "program": "our DFT code", "energy_above_hull_meV_per_atom": 1, "magnetic_order": "none"}, "notes_on_the_results": {"notes": ["As the Fermi level rises through the gap, the defect's charge seems to go from +2 to 0. (+2/0) lies 3.69 eV above the valence-band top and 1.36 eV below the conduction-band bottom. It takes more than one electron at once (negative U), and there the charge +1 lies 0.41 eV higher. No negative state was found to be stable in the gap.", "Counting from the valence-band top, the study from r²SCAN's energies, in the same gap, has (+2/0) at 3.60 eV.", "At a charge of +2, one Si atom nearby moves 1.0 Å away from the site, and then has 4 O at 1.61 to 1.72 Å. At a charge of 0, its nearest Si (at first 1.63 Å away) moves about 0.9 Å outwards.", "No run was made at a negative charge, since the search stops where PBEsol shows no level of the defect's own for more electrons, so such a state isn't ruled out.", "The study in r²SCAN has these doubts, which the hybrid hasn't tested. A separate search, for the crystal's doping limits, found this defect lower, with a formation energy at the valence-band top of −5.33 eV at a charge of +3, though perhaps on another site. So a stable charge or a level may be missing or wrong here."]}, "run_times": {"this_property": ["Our DFT code, r²SCAN single point (16 atoms, 60 k-points): 14 s on 4 vCPUs (Intel Xeon).", "Our DFT code, HSE06 single point with band energies (16 atoms, 36 k-points, bands at 6 k-points): 74 s on 16 vCPUs (AMD EPYC).", "Our DFT code, r²SCAN single point with band energies (16 atoms, 120 k-points, bands at 4 k-points): 10 s on 16 vCPUs (AMD EPYC).", "Our DFT code, r²SCAN DFPT Γ-point phonons, permittivity and Born charges with their ground state (16 atoms, 60 k-points, further k-points of its own for the field's response): 32 s on 16 vCPUs (AMD EPYC).", "pydefect, finite-size charge corrections, 10 runs: 2 to 3 s each on 4 vCPUs (AMD EPYC), summing to 28 s.", "Its runs, timed or not, include those on the perfect crystal, and the semilocal search for the defect's structures."]}}